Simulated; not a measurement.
{"step": "AlH(N(CH3)2)* → AlH* + N(CH3)2*", "face": "θ-CuAl₂(101)", "about": "Part of a network of reactions for the thermal atomic layer deposition of CuAl2 on itself. The slab was cut from the crystal at rev-vdW-DF2's lattice (a = 6.044, c = 4.870 Å), and is 6.3 Å thick, with its lowest 42% of atoms held and Al and Cu outermost. In rev-vdW-DF2 its surface energy is 20% above that of the lowest face that was tried, (001), at chemical potentials midway between those of the film's equilibria with its two neighbouring solids. In rev-vdW-DF2's tests of this slab with Cl, CO and an adatom, a finer k-mesh than the energies' moved an energy of adsorption by up to 0.03 eV (2.5%), a wider cell (where the site was the same) by 0.01 eV (1.1%), and more held layers by 0.11 eV (10.4%), where the percentages are of those energies' mean size. By rev-vdW-DF2's static energies this ending would take up more Al even at the film's Al-poor limit, so a lone fragment here binds to a face that would probably be partly covered. The film is taken to be this form of the crystal, though it may grow in another, or be amorphous.", "method": "Plane-wave PAW DFT in our DFT code. rev-vdW-DF2 made the structures and vibrations, from starts that learned potentials proposed, and r²SCAN+rVV10, optB88-vdW and RPBE are single points on those structures. optB88-vdW is close kin to rev-vdW-DF2, so their agreement shows little, and RPBE has no dispersion, so it binds large fragments too weakly. A star marks what is adsorbed. Each fragment is alone in its cell on a clean face, where a film that grows is crowded and rough. Energies are electronic, with no zero-point energy unless they say so. The slab is Al48Cu24, with its lowest 30 atoms held, in a cell of 1.41 nm² by 22.5 Å, with a dipole correction. Its k-mesh is 2×2 shifted for structures and 3×3 shifted for energies, which are extrapolated from a Gaussian smearing of 0.2 eV. Each energy had a search for lower electronic states. rev-vdW-DF2's also tested for a magnet, and the other methods have spin only where it found one. Wavenumbers are with the slab held still, so by the reduced mass the stretch of a bond to one of its atoms is too low, by up to about half where that atom is much the lighter. Reactants and products are each at their lowest found, and apart, from runs that aren't among those timed here. Atoms count as bonded within 1.22 times the sum of their covalent radii plus 0.1 Å, and hollows of different stacking aren't told apart.", "search": "The learned potential PET-MAD began 18 scans and 40 guesses with the bonds half made, and refined the lowest, which it also tried at 24 other places. Another learned potential climbed from 32 copies of the lowest tops. DFT tried 3 of the lowest paths, and a lower one may exist. Moves between sites and conformers are taken to be faster than the step. One calculator jumped between all these structures, which is the likely cause of any warning on its trajectory's energy.", "known_errors": ["Against 15 barriers of small molecules on Ru, Rh, Ir and NiAl, derived from measurements (three are those of functionals that match molecular beams, one of them RPBE), the mean absolute error was 0.41 eV (46% of the mean size) in rev-vdW-DF2, 0.50 (55%) in r²SCAN+rVV10, 0.35 (39%) in optB88-vdW and 0.16 (18%) in RPBE. On average rev-vdW-DF2 put the 7 from the gas 0.56 eV (77%) too low, the 5 splittings on the surface 0.29 eV (31%) too low and the 3 recombinations 0.28 eV (22%) too high. In rev-vdW-DF2, 29 differences between them of over 0.2 eV (0.87 on average) were 58% off, and 86% had the right sign. So rev-vdW-DF2 missed our pass mark (0.2 eV and 25%, with differences under 50% off and 85% right in sign). RPBE met it. Trends between faces are barely tested. No measured case had a halogen, a precursor or a large ligand, or was on Mo or a silicide.", "In all 26 whole reactions that were checked against tabulated enthalpies (of metal halides, carbonyls and RuO₄), all four methods put the way from the gaseous precursor to the film too far uphill, by a mean 1.6 to 1.9 eV a molecule (47% to 57% of the mean size). Their spread doesn't show this error, and how it's shared among the steps is unknown.", "A random 162 steps were searched again on PET-MAD alone, about three times as hard and from another seed. In rev-vdW-DF2 its top was over 0.1 eV lower (about 14% of a typical barrier) in 24, and that much higher in 11. Only 10 of the lower ones were converged saddles that lead to the products, and those were at most 0.5 eV lower.", "As a test of the program alone, VASP made r²SCAN+rVV10 single points on the same structures for 1099 steps of smaller fragments without spin. Its barriers differed from our DFT code's by a mean 0.004 eV (0.6% of their mean size), and by at most 0.03."], "outcome": "The top is a saddle that was converged on DFT's forces, with a negative curvature along its mode. DFT relaxations from its two sides gave the structures before and after it. Those could stop at 0.05 eV/Å, so either may be a shelf and no true minimum.", "top_above_the_reactants_eV": {"r²SCAN+rVV10": 0.9, "RPBE": 1.0}, "reaction_energy_eV": {"rev-vdW-DF2": 0.22, "r²SCAN+rVV10": 0.12, "optB88-vdW": 0.29, "RPBE": 0.12, "range": "0.17 eV, 91% of their mean size (0.17 eV without RPBE)", "signs": "agree"}, "rates": {"about": "By transition-state theory, at kT/h over the highest in free energy of the top and the two sides, with no tunnelling, diffusion or count of equivalent paths. Where two fragments meet, a constant is per site, and is to be multiplied by both coverages. The adsorbate's atoms vibrate harmonically on a rigid slab, with imaginary modes and those under 50 cm⁻¹ raised to that, which understates the entropy of what is loosely bound.", "°C": [200, 300, 400], "forward": {"rev-vdW-DF2_zero_point_change_to_the_top_eV": -0.04, "rev-vdW-DF2_prefactor_over_the_top_at_300_°C_per_s": "7.6e+12", "log10_rate_constant_per_s": {"rev-vdW-DF2": [3.1, 4.9, 6.1], "r²SCAN+rVV10": [3.7, 5.4, 6.5], "optB88-vdW": [3.1, 4.9, 6.1], "RPBE": [2.7, 4.5, 5.8], "range": [1.0, 0.9, 0.7], "range_without_RPBE": [0.6, 0.5, 0.4]}}, "backward": {"rev-vdW-DF2_zero_point_change_to_the_top_eV": -0.01, "rev-vdW-DF2_prefactor_over_the_top_at_300_°C_per_s": "3.5e+12", "log10_rate_constant_per_s": {"rev-vdW-DF2": [4.8, 6.2, 7.1], "r²SCAN+rVV10": [4.3, 5.8, 6.8], "optB88-vdW": [5.5, 6.7, 7.6], "RPBE": [3.3, 4.9, 6.1], "range": [2.2, 1.8, 1.5], "range_without_RPBE": [1.2, 0.9, 0.8]}}}, "in_rev-vdW-DF2": {"apart": {"AlH(N(CH3)2)*": "Al to 1 Al and 1 Cu; N to 1 Al", "AlH*": "Al to 5 Al and 1 Cu", "N(CH3)2*": "N to 1 Al and 1 Cu"}, "along_the_path": {"before": {"eV_against_the_top_on_the_structures_mesh": -0.72, "parting_Al1–N6_Å": 1.97, "bonded": "Al to 2 Al and 1 Cu; N to 1 Al"}, "top": {"eV_against_the_top_on_the_structures_mesh": 0.0, "parting_Al1–N6_Å": 2.75, "bonded": "Al to 2 Al and 1 Cu; N to 1 Al"}, "after": {"eV_against_the_top_on_the_structures_mesh": -0.72, "parting_Al1–N6_Å": 4.62, "bonded": "Al to 5 Al and 1 Cu; N to 1 Al and 1 Cu"}}, "at_the_top": {"bonds_to_the_slab_Å": {"Al1–Cu(s)": [2.46], "Al1–Al(s)": [2.63, 2.67], "N6–Al(s)": [1.93]}, "own_bonds_Å": {"C2–N6": 1.49, "N6–C7": 1.48, "Al1–H11": 1.59}, "bader_charge_e": -0.37, "bader_charges_e": {"Al1": 1.04, "C2": 0.26, "N6": -1.33, "C7": 0.3}, "work_function_eV": {"clean": 4.6, "with_it": 4.28}, "d_band_centre_of_the_bonded_atoms_when_clean_eV": -3.3, "largest_move_of_a_slab_atom_Å": 0.32, "wavenumbers_cm-1": "94i 73 102 140 179 192 217 232 244 269 347 388 449 487 865 1012 1072 1092 1121 1197 1384 1406 1417 1431 1438 1452 1839 2877 2886 2939 2945 2977 2992", "structure_Å": "Al1 0.00 0.00 1.24; C2 -1.90 2.24 2.25; H3 -1.34 1.88 3.13; H4 -1.20 2.80 1.60; H5 -2.68 2.94 2.60; N6 -2.51 1.11 1.50; C7 -3.35 0.31 2.41; H8 -3.85 -0.49 1.85; H9 -4.12 0.94 2.89; H10 -2.73 -0.14 3.20; H11 0.27 0.19 2.80; Al(s) 0.13 1.40 -0.98; Cu(s) -1.86 -0.32 -0.35; Al(s) -0.37 -2.31 -0.03; Al(s) -3.37 1.83 -0.07"}}, "run_times": ["a search for a fragment's poses with the learned potential PET-MAD (83 atoms): 674 s on 16 vCPUs (Intel Xeon).", "a search for a step's saddles with the learned potential PET-MAD (83 atoms): 1,116 s on 16 vCPUs (AMD EPYC).", "rev-vdW-DF2 search for a saddle and its ends in our DFT code, with the learned potential PET-MAD choosing the steps, 2 runs (83 atoms): 328 to 690 s each on 16 vCPUs (Intel Xeon).", "rev-vdW-DF2 relaxation of a slab in our DFT code (72 atoms): 53 s on 16 vCPUs (Intel Xeon).", "rev-vdW-DF2 single point on a slab in our DFT code, with a search for lower electronic states, 3 runs (72 to 83 atoms): 18 to 311 s each on 16 vCPUs (AMD EPYC, Intel Xeon).", "r²SCAN+rVV10 single point on a slab in our DFT code, with a search for lower electronic states, 2 runs (72 to 83 atoms): 152 to 326 s each on 16 vCPUs (Intel Xeon).", "optB88-vdW single point on a slab in our DFT code, with a search for lower electronic states, 2 runs (72 to 83 atoms): 28 to 81 s each on 16 vCPUs (AMD EPYC).", "RPBE single point on a slab in our DFT code, with a search for lower electronic states, 2 runs (72 to 83 atoms): 21 to 114 s each on 16 vCPUs (AMD EPYC, Intel Xeon).", "searches for saddles and their ends with a learned potential, and not DFT (83 atoms): 21 s on one shared H100.", "rev-vdW-DF2 force constants of an adsorbate by finite differences in our DFT code, 2 runs (83 atoms): 720 to 766 s each on 16 vCPUs (Intel Xeon)."]}